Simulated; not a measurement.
{"formula": "Cu3GaAl2Se6", "space_group": "C2", "property": "point defect", "of": {"defect": "Ga on Al's site", "site": ["Al", "2a", 0, 0.5005, 0]}, "method": {"name": "r²SCAN supercell at one k-point, searched from several starting structures in PBEsol, corrected for its size, and set against HSE06's band edges", "program": "VASP 6.6.1, with our DFT code for the band edges and the permittivity, and pydefect 0.10.1 for the correction", "known_error": "This sort of defect wasn't checked systematically, but donors' levels deeper than 0.1 eV were 0.4 eV from measured ones on average, and anion vacancies' 0.6 eV; formation energies were 0.5 eV off for Schottky and Frenkel pairs, nearly all in halides, and a like calculation of neutral oxygen vacancies was 0.8 eV off."}, "notes": ["An electron that might trap itself beside it wasn't sought. Only the nearest neighbours are listed, so longer bonds may be left out.", "The remaining notes are on the crystal's structure and ground state.", "r²SCAN puts Cu's and Ag's filled d levels too high, so such a compound's gap is typically 0.6 to 1.1 eV too narrow, and can close."], "caution": "Some of these results are doubtful; see the notes after them.", "structure": {"cell": {"a": 7.919, "b": 11.061, "c": 12.521, "beta": 108.43}, "sites": [["Cu", "2a", 0, 0, 0], ["Cu", "2b", 0, 0.2517, 0.5], ["Cu", "4c", 0.1665, 0.5008, 0.3336], ["Cu", "4c", 0.1666, 0.75, 0.8328], ["Ga", "4c", 0.1668, 0.2505, 0.8337], ["Al", "2a", 0, 0.5005, 0], ["Al", "2b", 0, 0.7507, 0.5], ["Al", "4c", 0.1669, 1.0006, 0.3334], ["Se", "4c", 0.0822, 0.6245, 0.1665], ["Se", "4c", 0.0814, 0.8758, 0.6656], ["Se", "4c", 0.0834, 0.3765, 0.6662], ["Se", "4c", 0.0845, 0.1244, 0.1669], ["Se", "4c", 0.25, 0.3762, 0.0013], ["Se", "4c", 0.2495, 0.626, 0.5011]], "relaxed_in": "r²SCAN", "starting_structure": "a guess, made by putting other elements into another crystal's structure, and relaxing or resizing it with learned potentials"}, "values": {"host_band_gap_eV": 1.91, "stable_charges": [0], "transition_levels": [], "formation_energy_with_fermi_level_at_valence_band_top_eV": {"0": 0.0, "-1": 2.92}, "formation_energy_with_fermi_level_in_mid_gap_eV": 0.0, "growth_for_these_energies": {"favours_the_defect": "most", "chemical_potentials_from_elements_at_0_K_eV": {"Ga": -0.56, "Al": -1.27}, "in_equilibrium_with": ["solid CuGaSe₂ from the Materials Project"]}}, "ground_state": {"method": "r²SCAN", "program": "our DFT code", "energy_above_hull_meV_per_atom": 1, "magnetic_order": "none"}, "notes_on_the_results": {"notes": ["Charges from +2 to −2 were calculated, in a supercell of 72 atoms whose images lie 11.1 Å apart. There, at one mean-value k-point, away from Γ, VASP relaxed 16 defect structures with PBEsol, and then, with r²SCAN, the best at each charge that the defect held. A relaxation stops, often at its first step in the second functional, once it is predicted to gain under 4 meV more in the first or 8 meV in the second, and that gain is counted. One that runs out of steps may have up to 50 meV left. The size correction (after Kumagai and Oba) uses a static permittivity of 9.6 to 10.1 by axis. Of three sites it is on the one that is lowest at a charge of 0, by 0.01 and 0.01 eV in PBEsol. Its other charges were started only there, and on another site its levels may differ.", "Aligned by the mean electrostatic potential, HSE06's valence-band top lies 0.66 eV below r²SCAN's, and its conduction-band bottom 0.14 eV above r²SCAN's, whose gap is 1.12 eV with the supercell's settings. Unless it is said below, a deep level stays put while those edges move, so its depth changes by that edge's shift.", "The defect is neutral at every Fermi level, with no level in the gap.", "At a charge of 0, it has 4 Se at 2.43 Å, where Al had 4 Se at 2.41 Å.", "With the Fermi level at the valence-band top, the formation energy is 5.02 eV at a charge of −2. By these runs that charge is never stable, and in a larger cell the defect may not keep it."]}, "run_times": {"this_property": ["Our DFT code, r²SCAN single point (24 atoms, 24 k-points): 23 s on 4 vCPUs (AMD EPYC).", "Our DFT code, HSE06 single point with band energies (24 atoms, 45 k-points, bands at 1 k-point): 8.0 min on 32 vCPUs (AMD EPYC).", "Our DFT code, r²SCAN single point with band energies (24 atoms, 45 k-points, bands at 4 k-points): 18 s on 16 vCPUs (AMD EPYC).", "Our DFT code, r²SCAN DFPT Γ-point phonons, permittivity and Born charges with their ground state (24 atoms, 45 k-points, 192-point k-mesh for the density and further k-points of its own for the field's response): 12 min on 16 vCPUs (AMD EPYC).", "pydefect, finite-size charge corrections, 14 runs: 2 to 4 s each on 4 vCPUs, summing to 45 s.", "Its runs, timed or not, include those on the perfect crystal, and any on an element, but not those behind its hull of competing phases."]}}